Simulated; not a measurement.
{"formula": "K2Co3ScF12", "space_group": "C2/m", "property": "magnetic ground state among collinear orders", "method": {"name": "r²SCAN+U (U = 2.3 eV on Co)", "program": "dft", "known_error": "On oxides and halides with a U in our tests, it told rightly whether a magnet has a net moment or is an antiferromagnet in 158 of 184, missed measured ordered moments by 0.3 μB on average, and gave an order to 10 of 11 that really have none. Its competing phases and elements may have used any of our builds. Put on one zero, their energies agreed within 0.13 meV per atom in nine of ten, but about one magnetic run in fifty ended in another state."}, "notes": ["The moments are spins alone, and a site's is that within a sphere whose radius is about 0.4 of its atom's shortest bond.", "A label such as Co2 counts that element's sites, in the structure's order.", "In our tests on five chlorides and bromides, the gap in r²SCAN with a U was up to 1.5 eV too narrow. We have tested no fluoride, whose gap may be several eV too narrow.", "With a U, an order of the d orbitals can distort a crystal far more than it really does."], "caution": "Some of these results are doubtful; see the notes after them.", "values": {"magnetic_order": "antiferromagnetic", "kind_of_order_is_decided_in_this_method": false, "net_moment_μB_per_formula_unit": 0.0, "site_moments_μB": {"Co2": [2.61, -2.61], "Co1": [3.12, -3.12], "F1": [0.07, -0.07], "F2": [0.06, -0.06], "F3": [0.09, -0.09]}, "list_of_orders": [{"order": "the ground state's order (spins opposed in none of the Co2–Co2 pairs at 3.67 Å, all of the Co1–Co2 pairs at 3.67 Å, none at 6.52 Å and all of the Co2–Co2 pairs at 6.52 Å)", "energy_meV_per_magnetic_atom": -7.9}, {"order": "spins opposed in none of the Co2–Co2 pairs at 3.67 Å, all of the Co1–Co2 pairs at 3.67 Å, all at 6.52 Å and none of the Co2–Co2 pairs at 6.52 Å", "energy_meV_per_magnetic_atom": -7.8}, {"order": "spins opposed in none of the Co2–Co2 pairs at 3.67 Å, half of the Co1–Co2 pairs at 3.67 Å, half at 6.52 Å and none of the Co2–Co2 pairs at 6.52 Å", "energy_meV_per_magnetic_atom": -2.4}, {"order": "parallel spins", "energy_meV_per_magnetic_atom": 0}, {"order": "spins opposed in all of the Co2–Co2 pairs at 3.67 Å, half of the Co1–Co2 pairs at 3.67 Å, half at 6.52 Å and none of the Co2–Co2 pairs at 6.52 Å", "energy_meV_per_magnetic_atom": 3.5}]}, "structure": {"cell": {"a": 12.654, "b": 7.38, "c": 7.507, "beta": 124.65}, "sites": [["K", "4i", 0.3405, 0, 0.6991], ["Co", "2a", 0, 0, 0], ["Co", "4e", 0.25, 0.25, 0], ["Sc", "2c", 0, 0, 0.5], ["F", "4i", 0.0655, 0, 0.308], ["F", "4i", 0.3223, 0, 0.0477], ["F", "8j", 0.1187, 0.1872, 0.065], ["F", "8j", 0.1346, 0.1884, 0.6755]], "relaxed_in": "r²SCAN+U (U = 2.3 eV on Co)", "starting_structure": "a calculated one from the Alexandria database"}, "ground_state": {"method": "r²SCAN+U", "program": "dft", "energy_above_hull_meV_per_atom": 53}, "notes_on_the_results": {"notes": ["By their coarse meshes of k-points, the list's energies can be several meV off.", "The crystal's relaxation began in space group R-3m with 18 atoms in the primitive cell, and didn't keep that symmetry.", "The magnetic order is undecided, since the lowest states are too close to rank with confidence. One of them has a net moment of 3.4 μB per formula unit, and the values are for another. Spins are opposed in all of the Co1–Co2 pairs at 3.66 Å and in none of the Co2–Co2 pairs at 3.69 Å.", "This is the lowest state found from 11 collinear starts. The list's distances and energies, per Co, are from rougher runs with fewer k-points, on the structure relaxed from parallel spins. With the two compared states relaxed and with the full k-points, this state lies 30 meV per Co below parallel spins. The list leaves out further states, from −2.3 up.", "This order ends lower than in the list, after a relaxation that shifts atoms by up to 0.13 Å.", "The electrons with a U may settle in several states, and this is the lowest that a search found in this cell. The orbitals with a U have less symmetry than the starting structure, and the atoms were free to follow. A run that starts from free atoms' orbitals, with high parallel spins, ends instead in a metal. That lies 5 meV per atom above the lowest state that a search of the orbitals finds, with both on a starting guess that a learned potential had relaxed and DFT hadn't."]}}